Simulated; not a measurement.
{"formula": "Hg3CdS4", "space_group": "I-42m", "property": "point defect", "of": {"defect": "La on Hg's site", "site": ["Hg", "4d", 0, 0.5, 0.25]}, "method": {"name": "r²SCAN+rVV10 supercell at one k-point, searched from several starting structures in PBEsol, corrected for its size, and set against HSE06's band edges", "program": "VASP 6.6.1, with our DFT code for the band edges and the permittivity, and pydefect 0.10.1 for the correction", "known_error": "Twenty donors' levels were 0.15 eV from measured ones on average, but the seven deeper than 0.1 eV were 0.4 off and the worst 1.4; formation energies were 0.5 eV off for Schottky and Frenkel pairs, nearly all in halides, and a like calculation of neutral oxygen vacancies was 0.8 eV off."}, "notes": ["The remaining notes are on the crystal's structure and ground state.", "The ground state's two gaps alone don't show whether spin–orbit coupling has inverted the bands."], "caution": "Some of these results are doubtful; see the notes after them.", "structure": {"cell": {"a": 5.883, "c": 11.767}, "sites": [["Hg", "2a", 0, 0, 0], ["Hg", "4d", 0, 0.5, 0.25], ["Cd", "2b", 0, 0, 0.5], ["S", "8i", 0.2484, 0.2484, 0.3758]], "relaxed_in": "r²SCAN+rVV10", "starting_structure": "a calculated one from the Alexandria database"}, "values": {"host_band_gap_eV": 0.82, "stable_charges": [1, 0], "transition_levels": [{"charges": "+1/0", "above_valence_band_eV": 0.82, "below_conduction_band_eV": 0.0, "kind": "shallow donor"}], "formation_energy_with_fermi_level_at_valence_band_top_eV": {"+1": 0.28, "0": 1.09}, "formation_energy_with_fermi_level_in_mid_gap_eV": 0.69, "growth_for_these_energies": {"favours_the_defect": "most", "chemical_potentials_from_elements_at_0_K_eV": {"La": -5.62, "Hg": 0.0}, "in_equilibrium_with": ["the phases into which the crystal would decompose, in its place", "elemental Hg", "solid CdS from the Materials Project", "solid La₂S₃ from the Materials Project"]}}, "ground_state": {"method": "r²SCAN+rVV10", "program": "our DFT code", "energy_above_hull_meV_per_atom": 35, "magnetic_order": "none"}, "notes_on_the_results": {"notes": ["Charges from +1 to −1 were calculated, in a supercell of 48 atoms whose images lie 11.0 Å apart. There, at one mean-value k-point, away from Γ, VASP relaxed nine defect structures with PBEsol, and then, with r²SCAN+rVV10, the best at each charge that the defect held. A relaxation stops, often at its first step in the second functional, once it is predicted to gain under 4 meV more in the first or 8 meV in the second, and that gain is counted. One that runs out of steps may have up to 50 meV left. The size correction (after Kumagai and Oba) uses a static permittivity of 18.3 to 18.4 by axis, from our DFT code's perturbation theory with r²SCAN. That functional gives this crystal a direct gap of only 0.24 eV, so the permittivity is a rough one, from a coarse k-mesh that avoids the points of high symmetry. Of two sites it is on the one that is lowest at a charge of +1, by 0.00 eV in PBEsol. Its other charges were started only there, and on another site its levels may differ.", "Aligned by the mean electrostatic potential, HSE06's valence-band top lies 0.33 eV below r²SCAN+rVV10's, and its conduction-band bottom 0.30 eV above r²SCAN+rVV10's, whose gap is 0.19 eV with the supercell's settings. These values leave out spin–orbit coupling, which narrows the ground state's gap by 0.05 eV. Unless it is said below, a deep level stays put while those edges move, so its depth changes by that edge's shift.", "The level (+1/0) is shallow: no deeper state of its electron was found by a search that began in PBEsol, and a hydrogen-like model with a calculated band mass of 0.07 free-electron masses binds it by under 0.01 eV.", "At a charge of +1, it has 4 S at 2.74 Å, where Hg had 4 S at 2.55 Å.", "These energies put the crystal 35 meV per atom above its competing phases of other formulas, so it is taken as level with them, which narrows the chemical potentials' range or fixes them.", "Where La has a partly filled d or f shell, its levels are less sure, since r²SCAN misplaces such a shell. At a charge of −1 the extra electrons spread widely from each of the search's usual starting structures that settled in PBEsol, whose conduction band lies too low. So three distorted starting structures were relaxed again at a k-point where that band lies 0.45 eV higher. The lowest structure that kept those electrons localised was relaxed in r²SCAN+rVV10 at the usual k-point, and kept them there too.", "With the Fermi level at the valence-band top, the formation energy is 4.02 eV at a charge of −1. By these runs that charge is never stable, and in a larger cell the defect may not keep it.", "With so narrow a gap in r²SCAN the bands are far from parabolic, so the band mass is rough, and so is a shallow level's depth. Only the nearest neighbours are listed, so longer bonds may be left out.", "The remaining notes are on the crystal's structure and ground state.", "In r²SCAN+rVV10, a gap as narrow as this crystal's is often half the real one, or less."]}, "run_times": {"this_property": ["Our DFT code, r²SCAN single point, 2 runs (8 atoms): 7 s (200 k-points) and 10 s (75 k-points) on 4 vCPUs.", "Our DFT code, r²SCAN single point with band energies, 3 runs (8 atoms): from 7 s (147 k-points, bands at 3 k-points) to 22 s (147 k-points, bands at 70 k-points) on 4 vCPUs, summing to 37 s.", "Our DFT code, HSE06 single point (8 atoms, 75 k-points): 35 s on 16 vCPUs (AMD EPYC).", "Our DFT code, HSE06 single point with band energies (8 atoms, 75 k-points, bands at 3 k-points): 58 s on 16 vCPUs (AMD EPYC).", "Our DFT code, r²SCAN DFPT permittivity and Born charges with their ground state (8 atoms, 75 k-points): 9.1 min on 4 vCPUs (AMD EPYC).", "Our DFT code, r²SCAN DFPT Γ-point phonons with their ground state (8 atoms, 75 k-points): 7.1 min on 16 vCPUs (AMD EPYC).", "pydefect, finite-size charge corrections, 9 runs: 2 s each on 4 vCPUs, summing to 18 s.", "Its runs, timed or not, include those on the perfect crystal, and any on an element, but not those behind its hull of competing phases."]}}